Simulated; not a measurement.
{"title": "The residual resistivity of RuAl (CsCl type) with vacancies on sites of Ru, 6.1 for each 100 of all its sites, which is 12% of its Ru sites", "composition, at.%": {"Ru": 46.7, "Al": 53.3}, "the perfect crystal": "RuAl (CsCl type), Pm-3m (221)", "series": ["The residual resistivity of RuAl (CsCl type) with vacancies on sites of Ru", "The residual resistivity of RuAl (CsCl type) with defects, about 6 for each 100 of all the crystal's sites", "The residual resistivity of aluminides with vacancies on sites of the other element, about 6 for each 100 of all the crystal's sites"], "method": "The Kubo–Greenwood formula, summed by our own script on the levels and velocities of plane-wave PAW DFT in VASP 6.6.1, in r²SCAN, PBEsol and LDA, all on structures that PBEsol relaxed at 400 eV on 2×2×2 k-points. Each method has one self-consistent run on each cell, on 8 other inequivalent k-points, at 400 eV, with a Gaussian smearing of 0.1 eV and the PBE PAW datasets Al and Ru. The runs have no spin, and no moments were tried. A periodic cell conducts perfectly by itself, so each one's conductivity, as a mean over directions, was summed with an added scattering rate η of 0.1 to 0.5 eV (a Lorentzian's half width), and fitted to 1/(ρ + aη) + cη. The result is the cells' mean ρ, and the extrapolation is our own. The atoms are at rest, so it leaves out phonons, as well as grain boundaries, surfaces, spin–orbit coupling and localisation beyond the cell.", "structures found by": "Three supercells of different shapes each had 106 Ru and 106 Al sites. In each, 13 random Ru atoms were taken out. Each cell was shaken and relaxed on the learned potential PET-MAD, and PBEsol then relaxed its atoms and its cell. The disorder is frozen in, and wasn't annealed. We didn't calculate whether the crystal would hold so much, or would hold it in this form, so a real film may instead have other defects, clusters or a second phase.", "our tests": "We compared about 680 of our results with about 3 defects for each 100 sites, in PBEsol, with the dilute limit by another method and program, which they needn't match exactly. In hosts with ample carriers, about 530 defects with no spin gave a median of 0.99 times that limit, with four fifths between 0.78 and 1.22 times, and all between 0.3 and 2.5. Another 70 weak scatterers, whose limit is under 5 µΩ·cm, gave 0.8 to 2.3 times, and 34 that were run with spin 0.2 to 1.9. In semimetals and other hosts with few carriers, 46 gave 0.1 to 3.3 times. That leaves out the cases that we call unresolved and ten whose guests lay in another place, and no larger amount was compared. The functionals share these errors, so their spread is no bound on them.", "lab check": "This method narrowly passed its lab check on crystals. r²SCAN (or PBEsol, for three with moments) was off by a factor of 1.32 on average, where our limit for passing is 1.35, against the measured residual resistivities of 21 crystals with 2 to 26% of vacancies or solutes. It gave 0.6 to 1.3 times the measured value, but 3.5 times for one nitride whose perfect crystal is unstable. It put in the right order all ten pairs that differ only in amount, and whose measured values differ by over 20%. None had interstitials or exchanged atoms, and none was of NiAl, TiN, Ru, Mo, Rh or Ir.", "results": {"r²SCAN": {"the residual resistivity, in µΩ·cm": 41.8, "the same from each cell alone, µΩ·cm": [43.2, 40.0, 42.3], "the same from η of 0.2 to 0.6 eV, µΩ·cm": 44.4, "the same for the perfect crystal, which should give zero, µΩ·cm": 0.2, "states at the Fermi level, per eV and atom": 0.71, "the perfect crystal's states there": 0.78}, "PBEsol": {"the residual resistivity, in µΩ·cm": 41.8, "the same from each cell alone, µΩ·cm": [43.1, 40.5, 41.7], "the same from η of 0.2 to 0.6 eV, µΩ·cm": 44.2, "the same for the perfect crystal, which should give zero, µΩ·cm": 0.2, "states at the Fermi level, per eV and atom": 0.76, "the perfect crystal's states there": 0.81}, "LDA": {"the residual resistivity, in µΩ·cm": 41.7, "the same from each cell alone, µΩ·cm": [42.9, 40.4, 41.9], "the same from η of 0.2 to 0.6 eV, µΩ·cm": 44.1, "the same for the perfect crystal, which should give zero, µΩ·cm": 0.2, "states at the Fermi level, per eV and atom": 0.76, "the perfect crystal's states there": 0.81}}, "the methods' range, as % of their mean": 0, "the resistivity over the number of defects for each 100 of all the sites, µΩ·cm": {"r²SCAN": 6.8, "PBEsol": 6.8, "LDA": 6.8}, "the relaxed cells, in PBEsol": {"density, g/cm³": 7.35, "the perfect crystal's density, g/cm³": 8.06, "swelling over the perfect crystal with as many sites, % by volume (unsure by 0.5 points or more)": -1.0, "the largest principal strain of any cell against the perfect crystal, at equal volumes, % (unsure by up to 2 points)": 0.2, "rms move of the atoms from their sites, Å": 0.04, "shortest and typical distance from an atom of the first element to the nearest of the second, Å": {"Ru–Ru": [2.89, 2.94], "Ru–Al": [2.49, 2.55], "Al–Al": [2.85, 2.93]}}, "the first cell": {"vectors, Å": [[0.003, -11.87, 5.935], [2.969, -5.941, -11.88], [14.823, 2.964, 2.967]], "atoms, Å": [["Al", 4.47, -10.41, -7.42], ["Al", 4.48, -16.31, -4.45], ["Al", 4.47, -13.38, -4.47], ["Al", 4.48, -13.37, -1.48], ["Al", 4.44, -10.4, -4.45], ["Al", 4.44, -10.37, -1.51], ["Al", 4.45, -10.34, 1.48], ["Al", 4.44, -10.35, 4.46], ["Al", 4.48, -7.39, -7.41], ["Al", 4.5, -7.4, -4.47], ["Al", 4.48, -7.41, -1.53], ["Al", 4.49, -7.47, 1.52], ["Al", 4.43, -7.49, 4.47], ["Al", 4.43, -4.46, -7.44], ["Al", 4.45, -4.43, -4.45], ["Al", 4.43, -4.48, -1.47], ["Al", 4.41, -4.48, 1.47], ["Al", 7.4, -10.38, -7.45], ["Al", 4.44, -13.36, 1.48], ["Al", 4.43, -1.46, -1.49], ["Al", 4.46, -1.47, 1.49], ["Al", 7.39, -16.33, -4.48], ["Al", 7.39, -13.38, -4.48], ["Al", 7.4, -13.34, -1.48], ["Al", 7.45, -10.42, -4.44], ["Al", 7.44, -10.43, -1.53], ["Al", 7.41, -10.4, 1.54], ["Al", 7.41, -10.39, 4.39], ["Al", 7.4, -7.43, -7.42], ["Al", 7.38, -7.41, -4.49], ["Al", 7.41, -7.42, -1.49], ["Al", 7.41, -7.43, 1.49], ["Al", 7.41, -7.43, 4.43], ["Al", 10.39, -13.34, -4.46], ["Al", 7.42, -4.46, -7.42], ["Al", 7.49, -4.4, -4.4], ["Al", 7.43, -4.45, -1.49], ["Al", 7.41, -4.45, 1.47], ["Al", 10.39, -10.38, -7.43], ["Al", 7.37, -13.39, 1.42], ["Al", 7.4, -1.49, -1.46], ["Al", 7.39, -1.47, 1.47], ["Al", 10.37, -7.42, -7.43], ["Al", 7.42, 1.46, 1.49], ["Al", 10.36, -13.34, -1.51], ["Al", 10.35, -10.42, -4.45], ["Al", 10.35, -10.41, -1.5], ["Al", 10.35, -10.42, 1.48], ["Al", 10.37, -10.42, 4.45], ["Al", 10.39, -7.43, -4.47], ["Al", 10.38, -7.45, -1.46], ["Al", 10.38, -7.41, 1.46], ["Al", 10.37, -7.4, 4.45], ["Al", 13.36, -13.4, -4.46], ["Al", 10.38, -4.46, -7.44], ["Al", 10.36, -4.44, -4.44], ["Al", 10.35, -4.44, -1.51], ["Al", 10.39, -4.46, 1.5], ["Al", 10.39, -4.45, 4.42], ["Al", 10.38, -1.49, -4.46], ["Al", 10.4, -1.47, -1.47], ["Al", 10.38, -1.5, 1.46], ["Al", 13.35, -7.44, -7.41], ["Al", 10.39, 1.52, 1.48], ["Al", 13.36, -13.37, -1.49], ["Al", 13.35, -10.38, -4.46], ["Al", 13.34, -10.4, -1.48], ["Al", 13.35, -10.4, 1.48], ["Al", 13.36, -10.37, 4.42], ["Al", 13.35, -7.42, -4.46], ["Al", 13.33, -7.42, -1.49], ["Al", 13.36, -7.46, 1.51], ["Al", 13.41, -7.44, 4.43], ["Al", 13.32, -7.43, 7.41], ["Al", 13.35, -4.44, -7.44], ["Al", 13.34, -4.48, -4.45], ["Al", 13.36, -4.45, -1.47], ["Al", 13.34, -4.44, 1.46], ["Al", 13.34, -4.46, 4.49], ["Al", 16.33, -10.39, -4.48], ["Al", 13.33, -1.47, -4.47], ["Al", 13.34, -1.49, -1.47], ["Al", 13.38, -1.48, 1.49], ["Al", 13.36, -1.47, 4.43], ["Al", 13.34, 1.49, 1.54], ["Al", 16.31, -4.45, -7.48], ["Al", 16.28, -13.38, -1.48], ["Al", 16.32, -10.39, -1.49], ["Al", 16.3, -10.4, 1.47], ["Al", 1.5, -13.33, 1.49], ["Al", 16.3, -7.43, -4.44], ["Al", 16.33, -7.42, -1.5], ["Al", 1.49, -10.4, -1.44], ["Al", 1.45, -10.4, 1.44], ["Al", 1.51, -10.32, 4.46], ["Al", 16.31, -4.45, -4.45], ["Al", 16.28, -4.45, -1.48], ["Al", 1.5, -7.4, -1.5], ["Al", 1.45, -7.46, 1.54], ["Al", 4.46, -13.41, -7.4], ["Al", 16.33, -1.48, -4.48], ["Al", 1.5, -4.45, -4.44], ["Al", 1.49, -4.45, -1.44], ["Al", 1.51, -4.47, 1.45], ["Al", 1.5, -1.49, -1.49], ["Al", 4.43, -7.44, -10.39], ["Ru", 2.98, -11.83, -8.92], ["Ru", 0.02, -11.84, 5.92], ["Ru", 2.95, -14.87, -5.95], ["Ru", 2.99, -14.84, -2.99], ["Ru", 2.98, -11.91, -5.96], ["Ru", 2.94, -11.86, -2.94], ["Ru", 2.99, -11.89, -0.01], ["Ru", 2.95, -11.79, 2.95], ["Ru", 2.97, -8.91, -8.88], ["Ru", 2.99, -8.87, -5.94], ["Ru", 2.97, -8.88, -2.97], ["Ru", 2.97, -8.9, 2.93], ["Ru", 2.95, -5.97, -8.94], ["Ru", 2.99, -5.92, -5.94], ["Ru", 2.98, -5.95, -2.97], ["Ru", 2.97, -6.01, 2.98], ["Ru", 2.98, -2.97, -5.95], ["Ru", 2.96, -2.99, -2.95], ["Ru", 2.96, -2.97, 0.0], ["Ru", 2.94, -0.01, 0.01], ["Ru", 5.95, -14.85, -2.94], ["Ru", 5.95, -11.88, -5.93], ["Ru", 5.93, -11.91, -2.98], ["Ru", 5.92, -11.81, 0.01], ["Ru", 5.95, -11.91, 2.95], ["Ru", 5.91, -8.91, -8.93], ["Ru", 5.93, -8.93, -5.94], ["Ru", 5.95, -8.91, -2.99], ["Ru", 5.9, -8.9, -0.01], ["Ru", 5.94, -8.9, 5.96], ["Ru", 5.94, -5.92, -8.89], ["Ru", 5.95, -5.88, -3.0], ["Ru", 5.9, -5.97, 0.02], ["Ru", 5.92, -5.92, 2.96], ["Ru", 5.95, -2.96, -2.99], ["Ru", 5.91, -3.0, -0.01], ["Ru", 5.93, -2.96, 2.95], ["Ru", 5.92, 0.04, -0.03], ["Ru", 8.87, -14.84, -3.0], ["Ru", 8.89, -11.91, -5.99], ["Ru", 8.87, -11.91, 0.03], ["Ru", 8.88, -8.91, -5.93], ["Ru", 8.9, -8.9, -2.98], ["Ru", 8.86, -8.95, 0.01], ["Ru", 8.9, -8.9, 2.96], ["Ru", 8.89, -8.93, 5.91], ["Ru", 8.89, -5.95, -8.9], ["Ru", 8.88, -5.91, -5.92], ["Ru", 8.9, -5.97, -2.97], ["Ru", 8.9, -5.92, -0.02], ["Ru", 8.88, -5.95, 2.96], ["Ru", 8.88, -2.96, -5.94], ["Ru", 8.89, -2.96, -0.03], ["Ru", 8.89, -2.96, 2.97], ["Ru", 8.89, -0.01, -0.02], ["Ru", 11.85, -14.83, -2.97], ["Ru", 11.85, -11.87, -5.94], ["Ru", 11.89, -11.89, -2.98], ["Ru", 11.83, -11.88, -0.02], ["Ru", 11.85, -11.88, 2.96], ["Ru", 11.86, -8.92, -5.95], ["Ru", 11.85, -8.93, -2.98], ["Ru", 11.87, -8.92, 0.02], ["Ru", 11.83, -8.93, 2.95], ["Ru", 11.89, -8.89, 5.89], ["Ru", 11.89, -5.93, -8.91], ["Ru", 11.87, -5.94, -5.95], ["Ru", 11.84, -5.93, -2.97], ["Ru", 11.86, -5.93, -0.01], ["Ru", 11.91, -5.96, 2.98], ["Ru", 11.85, -5.96, 5.94], ["Ru", 11.87, -2.98, -5.95], ["Ru", 11.85, -2.95, -2.97], ["Ru", 11.85, -2.98, -0.01], ["Ru", 11.89, -2.95, 2.97], ["Ru", 11.89, 0.02, 0.04], ["Ru", 11.85, -0.01, 2.96], ["Ru", 14.84, -11.88, -2.99], ["Ru", 14.83, -11.88, -0.01], ["Ru", 14.84, -11.87, 2.97], ["Ru", 14.84, -8.92, -5.94], ["Ru", 14.82, -8.9, -2.97], ["Ru", 14.83, -8.9, -0.02], ["Ru", 14.82, -8.92, 5.98], ["Ru", 14.85, -5.92, -5.98], ["Ru", 14.82, -5.94, -2.96], ["Ru", 14.84, -5.97, 0.03], ["Ru", 14.87, -5.92, 2.97], ["Ru", 14.82, -2.98, -5.93], ["Ru", 14.82, -2.97, -2.98], ["Ru", 14.84, -2.94, 0.02], ["Ru", 14.86, -3.01, 2.99], ["Ru", 14.83, 0.02, -0.02]]}, "run_times": ["relaxations with the learned potential PET-MAD, and not DFT, 4 runs (199 to 212 atoms): 27 to 31 s each on 4 vCPUs (AMD EPYC).", "PBEsol relaxation, in VASP, 4 runs (199 to 212 atoms): 563 to 1,939 s each on 32 vCPUs (AMD EPYC, Intel Xeon).", "r²SCAN single point with optical matrix elements, in VASP, 6 runs (199 to 212 atoms): 1,900 to 2,964 s each on 32 vCPUs (AMD EPYC, Intel Xeon).", "PBEsol single point with optical matrix elements, in VASP, 6 runs (199 to 212 atoms): 965 to 2,095 s each on 32 vCPUs (AMD EPYC, Intel Xeon).", "LDA single point with optical matrix elements, in VASP, 6 runs (199 to 212 atoms): 1,028 to 1,999 s each on 32 vCPUs (AMD EPYC, Intel Xeon)."]}